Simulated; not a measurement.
{"formula": "AuSb2F12", "space_group": "P-1", "property": "infrared spectrum", "method": {"name": "r²SCAN+rVV10, from the harmonic vibrations at Γ and the Born charges, with those charges from Berry phases, and with the electronic permittivity in HSE06", "program": "dft", "known_error": "In our tests of r²SCAN on 200 measured infrared and Raman lines of 41 crystals, half of the frequencies were within 1.6% and nine in ten within 7%, soft ones worst, but no intensity was compared with a measurement; none of those tests was on a magnet."}, "notes": ["In our tests HSE06's electronic permittivity was 5% below the measured one in MnO, and 7 to 25% below PBEsol+U's in four oxides.", "By symmetry, the optical modes are 21Ag, seen in Raman spectra alone; and 21Au, seen in infrared spectra alone.", "Only a few kinds of bond are examined in naming a mode's motion, so it may also stretch others.", "The lines are at their harmonic, transverse frequencies. Stability away from Γ wasn't calculated. Intensities are areas, averaged over directions and for a mole of the formula as it's written. A relative one has the largest as 100, and is null where symmetry forbids the line. Only the main shares of the kinetic energy are given.", "The values leave out spin–orbit coupling.", "The remaining notes are on the crystal's structure and ground state.", "Without a U, the gap in r²SCAN+rVV10 of a compound with moments on an open d shell can be several times too narrow.", "With spin–orbit coupling a gap in r²SCAN+rVV10 is usually too narrow, so it needn't be nearer the real one than the gap without.", "r²SCAN+rVV10 can choose the wrong magnetic order, or give one to a crystal that really has none."], "caution": "Some of these results are doubtful; see the notes after them.", "structure": {"cell": {"a": 5.035, "b": 5.234, "c": 8.485, "alpha": 78.66, "beta": 90.27, "gamma": 72.53}, "sites": [["Au", "1a", 0, 0, 0], ["Sb", "2i", 0.2452, 0.5387, 0.7251], ["F", "2i", 0.1247, 0.2431, 0.2741], ["F", "2i", 0.1559, 0.2852, 0.6258], ["F", "2i", 0.1864, 0.3148, 0.9331], ["F", "2i", 0.3222, 0.7634, 0.8718], ["F", "2i", 0.3296, 0.7577, 0.5455], ["F", "2i", 0.379, 0.6736, 0.225]], "relaxed_in": "r²SCAN+rVV10", "starting_structure": "a guess, made by putting other elements into another crystal's structure, and relaxing or resizing it with learned potentials"}, "values": {"infrared_active_lines": 21, "strongest_line_cm-1": 461, "its_intensity_km_per_mol": 409, "total_intensity_km_per_mol": 2925, "highest_polar_longitudinal_frequency_cm-1": 720, "lines": [{"frequency_cm-1": 65, "symmetry": "Ag", "relative_intensity": null, "raman_active": true, "kinetic_energy": "F 54%, Sb 46%", "motion": "shifts SbF₆ groups"}, {"frequency_cm-1": 65, "symmetry": "Au", "relative_intensity": 2, "raman_active": false, "kinetic_energy": "F 64%, Au 30%", "motion": "turns SbF₆ groups"}, {"frequency_cm-1": 70, "symmetry": "Ag", "relative_intensity": null, "raman_active": true, "kinetic_energy": "Sb 58%, F 42%", "motion": "shifts SbF₆ groups"}, {"frequency_cm-1": 85, "symmetry": "Au", "relative_intensity": 3, "raman_active": false, "kinetic_energy": "Au 61%, F 25%"}, {"frequency_cm-1": 86, "symmetry": "Ag", "relative_intensity": null, "raman_active": true, "kinetic_energy": "F 56%, Sb 44%", "motion": "shifts SbF₆ groups"}, {"frequency_cm-1": 91, "symmetry": "Au", "relative_intensity": 4, "raman_active": false, "kinetic_energy": "F 70%, Au 25%", "motion": "turns SbF₆ groups"}, {"frequency_cm-1": 101, "symmetry": "Ag", "relative_intensity": null, "raman_active": true, "kinetic_energy": "F 98%", "motion": "turns SbF₆ groups"}, {"frequency_cm-1": 106, "symmetry": "Au", "relative_intensity": 0, "raman_active": false, "kinetic_energy": "F 85%", "motion": "turns SbF₆ groups"}, {"frequency_cm-1": 112, "symmetry": "Ag", "relative_intensity": null, "raman_active": true, "kinetic_energy": "F 96%", "motion": "turns SbF₆ groups"}, {"frequency_cm-1": 141, "symmetry": "Au", "relative_intensity": 4, "raman_active": false, "kinetic_energy": "F 73%, Au 23%"}, {"frequency_cm-1": 150, "symmetry": "Au", "relative_intensity": 10, "raman_active": false, "kinetic_energy": "F 74%, Au 21%"}, {"frequency_cm-1": 156, "symmetry": "Ag", "relative_intensity": null, "raman_active": true, "kinetic_energy": "F 92%", "motion": "turns SbF₆ groups"}, {"frequency_cm-1": 174, "symmetry": "Ag", "relative_intensity": null, "raman_active": true, "kinetic_energy": "F 97%", "motion": "bends SbF₆ groups"}, {"frequency_cm-1": 178, "symmetry": "Au", "relative_intensity": 7, "raman_active": false, "kinetic_energy": "F 92%", "motion": "bends SbF₆ groups"}, {"frequency_cm-1": 186, "symmetry": "Ag", "relative_intensity": null, "raman_active": true, "kinetic_energy": "F 100%", "motion": "bends SbF₆ groups"}, {"frequency_cm-1": 198, "symmetry": "Au", "relative_intensity": 12, "raman_active": false, "kinetic_energy": "F 78%", "motion": "bends SbF₆ groups"}, {"frequency_cm-1": 208, "symmetry": "Ag", "relative_intensity": null, "raman_active": true, "kinetic_energy": "F 89%", "motion": "bends SbF₆ groups"}, {"frequency_cm-1": 222, "symmetry": "Au", "relative_intensity": 3, "raman_active": false, "kinetic_energy": "F 93%", "motion": "bends SbF₆ groups"}, {"frequency_cm-1": 238, "symmetry": "Au", "relative_intensity": 67, "raman_active": false, "kinetic_energy": "F 71%, Sb 28%", "motion": "bends SbF₆ groups"}, {"frequency_cm-1": 241, "symmetry": "Au", "relative_intensity": 46, "raman_active": false, "kinetic_energy": "F 72%, Sb 27%", "motion": "bends SbF₆ groups"}, {"frequency_cm-1": 245, "symmetry": "Ag", "relative_intensity": null, "raman_active": true, "kinetic_energy": "F 74%, Sb 26%", "motion": "bends SbF₆ groups"}, {"frequency_cm-1": 253, "symmetry": "Au", "relative_intensity": 43, "raman_active": false, "kinetic_energy": "F 82%, Sb 16%", "motion": "bends SbF₆ groups"}, {"frequency_cm-1": 262, "symmetry": "Ag", "relative_intensity": null, "raman_active": true, "kinetic_energy": "F 87%", "motion": "bends SbF₆ groups"}, {"frequency_cm-1": 270, "symmetry": "Ag", "relative_intensity": null, "raman_active": true, "kinetic_energy": "F 97%", "motion": "bends SbF₆ groups"}, {"frequency_cm-1": 271, "symmetry": "Au", "relative_intensity": 4, "raman_active": false, "kinetic_energy": "F 99%", "motion": "bends SbF₆ groups"}, {"frequency_cm-1": 288, "symmetry": "Ag", "relative_intensity": null, "raman_active": true, "kinetic_energy": "F 97%", "motion": "bends SbF₆ groups"}, {"frequency_cm-1": 321, "symmetry": "Ag", "relative_intensity": null, "raman_active": true, "kinetic_energy": "F 90%", "motion": "bends SbF₆ groups"}, {"frequency_cm-1": 343, "symmetry": "Au", "relative_intensity": 20, "raman_active": false, "kinetic_energy": "F 85%", "motion": "bends SbF₆ groups"}, {"frequency_cm-1": 349, "symmetry": "Ag", "relative_intensity": null, "raman_active": true, "kinetic_energy": "F 91%", "motion": "bends SbF₆ groups"}, {"frequency_cm-1": 369, "symmetry": "Au", "relative_intensity": 29, "raman_active": false, "kinetic_energy": "F 90%", "motion": "bends SbF₆ groups"}, {"frequency_cm-1": 427, "symmetry": "Ag", "relative_intensity": null, "raman_active": true, "kinetic_energy": "F 97%", "motion": "stretches Sb–F antisymmetrically"}, {"frequency_cm-1": 461, "symmetry": "Au", "relative_intensity": 100, "raman_active": false, "kinetic_energy": "F 97%", "motion": "stretches Sb–F antisymmetrically"}, {"frequency_cm-1": 519, "symmetry": "Au", "relative_intensity": 80, "raman_active": false, "kinetic_energy": "F 96%", "motion": "stretches Sb–F antisymmetrically"}, {"frequency_cm-1": 523, "symmetry": "Ag", "relative_intensity": null, "raman_active": true, "kinetic_energy": "F 97%", "motion": "stretches Sb–F antisymmetrically"}, {"frequency_cm-1": 616, "symmetry": "Au", "relative_intensity": 38, "raman_active": false, "kinetic_energy": "F 96%", "motion": "stretches Sb–F"}, {"frequency_cm-1": 628, "symmetry": "Ag", "relative_intensity": null, "raman_active": true, "kinetic_energy": "F 98%", "motion": "stretches Sb–F"}, {"frequency_cm-1": 666, "symmetry": "Au", "relative_intensity": 85, "raman_active": false, "kinetic_energy": "F 85%, Sb 15%", "motion": "stretches Sb–F antisymmetrically"}, {"frequency_cm-1": 668, "symmetry": "Ag", "relative_intensity": null, "raman_active": true, "kinetic_energy": "F 80%, Sb 20%", "motion": "stretches Sb–F antisymmetrically"}, {"frequency_cm-1": 672, "symmetry": "Au", "relative_intensity": 88, "raman_active": false, "kinetic_energy": "F 84%, Sb 16%", "motion": "stretches Sb–F antisymmetrically"}, {"frequency_cm-1": 672, "symmetry": "Ag", "relative_intensity": null, "raman_active": true, "kinetic_energy": "F 84%, Sb 16%", "motion": "stretches Sb–F antisymmetrically"}, {"frequency_cm-1": 690, "symmetry": "Au", "relative_intensity": 71, "raman_active": false, "kinetic_energy": "F 86%", "motion": "stretches Sb–F antisymmetrically"}, {"frequency_cm-1": 699, "symmetry": "Ag", "relative_intensity": null, "raman_active": true, "kinetic_energy": "F 84%, Sb 16%", "motion": "stretches Sb–F antisymmetrically"}]}, "ground_state": {"method": "r²SCAN+rVV10", "program": "dft", "energy_above_hull_meV_per_atom": 0, "magnetic_order": "antiferromagnetic"}, "notes_on_the_results": {"notes": ["The second strongest line, at 672 cm⁻¹, is 88% as strong as the strongest, so a small error could make them change places.", "The Born charges, as means over directions and each element's atoms, are 2.35 for Au, 4.29 for Sb and −0.91 for F. A line's dipole needn't follow from the mean Born charges, since their principal values run from 1.60 to 2.87 for Au and from −2.06 to −0.49 for F.", "The remaining notes are on the crystal's structure and ground state.", "The ground state's band edges weren't searched for again with spin–orbit coupling, so its gap with that may be too wide."]}, "run_times": {"this_property": ["r²SCAN+rVV10 finite-difference Γ-point phonons with their ground state (30 atoms, 45 k-points, spin-polarised): 28 min on 16 vCPUs (AMD EPYC).", "r²SCAN+rVV10 single point with Berry-phase polarisation, 46 runs (30 atoms, 80 k-points, spin-polarised): 25 to 95 s each on 16 vCPUs, summing to 39 min.", "HSE06 single point (30 atoms, 12 k-points, spin-polarised): 62 s on 16 vCPUs (AMD EPYC).", "HSE06 DFPT permittivity and Born charges with their ground state (30 atoms, 12 k-points, further k-points of its own for the field's response, spin-polarised): 7.4 min on 32 vCPUs (Intel Xeon).", "Together these used 22 vCPU-hours."]}}